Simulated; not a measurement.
{"formula": "Pb2SnS4", "space_group": "Cmmm", "property": "relaxed structure and formation energy", "method": {"name": "r²SCAN+rVV10", "program": "dft"}, "notes": ["A learned potential took the relaxation's first steps, and DFT finished it. No distortion of lower symmetry was looked for, except any that an order of spins or orbitals brings, so the crystal may be unstable against one.", "The values with spin–orbit coupling rest on a further run, with no atom moved. All the others leave it out. In our tests on four compounds of Pb, formation energies lay 0.12 eV per atom below measured enthalpies on average without the coupling, and 0.03 below with it.", "The hull is built from a list of measured and predicted phases of these elements, in the same method. Most of those were relaxed by a learned potential and then loosely by DFT, which in a few left the potential's cell as it was.", "Without spin–orbit coupling, which lowers free atoms of Tl, Pb, Bi and Po, the cohesive energy is too high.", "A label such as S1 counts that element's sites, in the structure's order.", "The formation energy is relative to fcc Pb, grey Sn and orthorhombic S₈.", "Its two gaps alone don't show whether spin–orbit coupling has inverted the bands.", "Without spin–orbit coupling, the gap in r²SCAN+rVV10 of a compound of Pb, Bi or Po can be far wider than the real one, as it is in PbTe and Bi₂Te₃.", "With spin–orbit coupling a gap in r²SCAN+rVV10 is usually too narrow, unless the bands are inverted, so it needn't be nearer the real one than the gap without."], "caution": "Some of these results are doubtful; see the notes after them.", "structure": {"cell": {"a": 8.669, "b": 11.645, "c": 3.887}, "sites": [["Pb", "4e", 0.25, 0.25, 0], ["Sn", "2c", 0.5, 0, 0.5], ["S", "4g", 0.2956, 0, 0], ["S", "4j", 0, 0.2793, 0.5]], "relaxed_in": "r²SCAN+rVV10", "before_relaxation": {"source": "a calculated one from the Alexandria database", "space_group": "Cmmm", "cell": {"a": 8.758, "b": 11.76, "c": 3.939}, "sites": [["Pb", "4e", 0.25, 0.25, 0], ["Sn", "2c", 0.5, 0, 0.5], ["S", "4g", 0.2966, 0, 0], ["S", "4j", 0, 0.2796, 0.5]]}}, "values": {"formation_energy_eV_per_atom": -0.546, "energy_above_hull_meV_per_atom": 73, "cohesive_energy_eV_per_atom": 3.69, "band_gap_eV": 0.38, "gap_is_direct": true, "least_direct_gap_eV": 0.38, "density_g_per_cm3": 5.6, "volume_Å3_per_atom": 28.03, "magnetic_order": "none", "formation_energy_with_spin_orbit_eV_per_atom": -0.474, "band_gap_with_spin_orbit_eV": 0.08, "least_direct_gap_with_spin_orbit_eV": 0.34, "dimensions_of_bonding": 3, "is_polar": false, "nearest_neighbours_Å": {"Sn–S": 2.57, "Pb–S": 2.93}, "neighbours": {"Pb": "6 S (4 at 2.93 and 2 at 2.94 Å) [PbS₆ octahedron, angles 78 to 102°]", "Sn": "6 S (2 at 2.57 and 4 at 2.63 Å) [SnS₆ octahedron, angles 85 to 95°]", "S1": "2 Sn at 2.63 Å (95° apart) and 2 Pb at 2.94 Å", "S2": "1 Sn at 2.57 Å and 4 Pb at 2.93 Å"}, "shortest_distances_of_other_pairs_Å": {"Pb–Pb": 3.89, "Sn–Sn": 3.89}, "lowest_mixture_of_other_formulas": [{"formula": "PbSnS3", "space_group": "Pnma", "share_of_atoms": 0.714, "formation_energy_eV_per_atom": -0.599, "structure_is_from": "the Materials Project"}, {"formula": "PbS", "space_group": "Fm-3m", "share_of_atoms": 0.286, "formation_energy_eV_per_atom": -0.671, "structure_is_from": "the Materials Project"}], "energy_above_that_mixture_meV_per_atom": 73}, "notes_on_the_results": {"notes": ["With a gap as narrow as this crystal's, r²SCAN+rVV10 can put the wrong valley lowest, as it does in Ge.", "Through its 6 S, Pb shares edges with 4 Pb and 4 Sn, and corners with 6 Pb (Pb–S–Pb 165 to 167°). Through its 6 S, Sn shares edges with 8 Pb and 2 Sn.", "Another structure of this formula, one built by analogy with a form of Pb₂GeS₄, in space group P2_1/c, lies 12 meV per atom below the crystal. That structure has a formation energy of −0.559 eV per atom and 27.7 Å³ per atom, and is listed with 28 atoms in its primitive cell. On its own mesh of k-points, that structure's gap is 2.2 eV in r²SCAN+rVV10.", "No moments survive from a start with parallel spins.", "The band gap is direct, at Γ."], "on_the_method": {"known_error": "On compounds with a large volume per atom in our tests, it missed measured formation enthalpies by 0.06 eV per atom and volumes by 1.7% on average. Its competing phases and elements may have used any of our builds. Put on one zero, their energies agreed within 0.13 meV per atom in nine of ten, but about one magnetic run in fifty ended in another state."}}, "run_times": {"relaxation_and_ground_state": ["The learned potential PET-MAD, first guess at the structure, which DFT may not use (7 atoms): 12 s on 4 vCPUs (Intel Xeon).", "r²SCAN+rVV10 single point, 5 runs (7 atoms): from 5 s (72 k-points, light settings) to 12 s (54 k-points, spin-polarised) on 4 vCPUs (Intel Xeon), summing to 39 s.", "r²SCAN+rVV10 relaxation (7 atoms, 96 k-points, 5 steps): 18 s on 4 vCPUs (Intel Xeon).", "r²SCAN+rVV10 single point with band energies (7 atoms, 120 k-points, bands at 118 k-points): 6 s on 16 vCPUs (Intel Xeon).", "r²SCAN+rVV10 single point with band energies (7 atoms, 120 k-points, bands at 4 k-points): 7 s on 4 vCPUs (Intel Xeon).", "r²SCAN+rVV10+SOC single point with band energies, 2 runs (7 atoms, 72 k-points): 4 s (with a search for the band edges over many further k-points) and 6 s (bands at 10 k-points) on 16 vCPUs.", "Together these used 9.3 vCPU-minutes."]}}